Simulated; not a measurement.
{"formula": "C4H7N3O6", "space_group": "P2_1/c", "property": "Bader charges", "method": {"name": "r²SCAN+rVV10, with Bader's analysis of the density", "program": "our DFT code", "known_error": "In our tests on over 100 crystals, our DFT code's and VASP's mean charges of an element differed by 0.01 e in the median, and by about 0.3 e at most, in perchlorates, where our DFT code's match a calculation with all the electrons."}, "notes": ["Sites are numbered by element in the order of the structure's list, and are given only where an element's atoms differ by 0.05 e or more.", "A Bader charge is not an oxidation state: in a salt it's usually smaller, and in an alloy it also counts how the atoms share the space.", "Our own script averages the atoms' charges, and gives any maximum of the density on a bond between two like atoms of a non-metal or metalloid to those atoms.", "The remaining notes are on the crystal's structure and ground state.", "In a crystal of molecules, the gap in r²SCAN+rVV10 was typically 35 to 45% narrower than by G₀W₀ in our tests."], "structure": {"cell": {"a": 12.919, "b": 6.512, "c": 9.505, "beta": 107.88}, "sites": [["C", "4e", 0.0593, 0.2293, 0.08], ["C", "4e", 0.2084, 0.0011, 0.1173], ["C", "4e", 0.304, 0.0196, 0.2578], ["C", "4e", 0.3303, 0.2344, 0.3147], ["H", "4e", -0.0005, 0.2311, 0.7517], ["H", "4e", 0.0464, 0.5593, 0.8961], ["H", "4e", 0.1968, 0.6569, 0.579], ["H", "4e", 0.2214, 0.0994, 0.032], ["H", "4e", 0.2582, 0.1988, 0.8331], ["H", "4e", 0.352, 0.1753, 0.7314], ["H", "4e", 0.3972, 0.2368, 0.4174], ["O", "4e", 0.0723, 0.2099, 0.4642], ["O", "4e", 0.1153, 0.0666, 0.1565], ["O", "4e", 0.2525, 0.7033, 0.3329], ["O", "4e", 0.2852, 0.5502, 0.9939], ["O", "4e", 0.4123, 0.5604, 0.6084], ["O", "4e", 0.4717, 0.6515, 0.839], ["N", "4e", -0.0108, 0.1955, 0.6444], ["N", "4e", 0.2793, 0.622, 0.8737], ["N", "4e", 0.4049, 0.5755, 0.7321]], "relaxed_in": "r²SCAN+rVV10", "starting_structure": "a measured one from the Crystallography Open Database"}, "values": {"mean_charges_e": {"C": 0.76, "H": 0.22, "O": -0.71, "N": -0.11}, "charges_of_unlike_sites_e": {"C1": 2.16, "C2": 0.48, "C3": 0.43, "C4": -0.01, "H1": 0.49, "H2": 0.51, "H3": 0.12, "H4": 0.13, "H5": 0.07, "H6": 0.09, "H7": 0.1, "O1": -1.28, "O2": -1.15, "O3": -0.46, "O4": -0.45, "O5": -0.43, "O6": -0.46, "N1": -1.31, "N2": 0.5, "N3": 0.49}, "mean_basin_volumes_Å3": {"C": 6.5, "H": 4.8, "O": 16.0, "N": 10.0}}, "ground_state": {"method": "r²SCAN+rVV10", "program": "our DFT code", "energy_above_hull_meV_per_atom": 477, "magnetic_order": "none"}, "notes_on_the_results": {"notes": ["The basins leave out 2% of the cell, where the density is under 0.001 electrons per bohr³.", "The remaining notes are on the crystal's structure and ground state.", "Its volume ends 5% smaller than in the measured structure from which it began. The calculation leaves out thermal and zero-point expansion."]}, "run_times": {"this_property": ["Our DFT code, r²SCAN+rVV10 single point with Bader charges (80 atoms, 50 k-points): 56 s on 16 vCPUs (Intel Xeon)."]}}